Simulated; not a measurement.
{"property": "core-level binding energies and their shifts (XPS)", "surface": "bare α-Al₂O₃(0001)", "species": "What this step leaves on the surface.", "step": "Dissociative adsorption, on bare α-Al₂O₃(0001): H₂ dissociates at a bond to H", "equation": "H₂ → H* + H*", "notation": "A star marks what is bound to the surface.", "molecules": ["H₂, hydrogen"], "structure_from": "r²SCAN+rVV10 in our DFT code relaxed it, after a search with a learned potential. In that functional the step's energy is -0.49 eV, where a negative one is downhill. That doesn't show that the step occurs, and the product may have lower forms.", "series": ["Core levels after a step on several surfaces: H₂ dissociates at a bond to H, changing the surface", "Core levels after a step on bare α-Al₂O₃(0001): HY dissociates at a bond to H, changing the molecule HY"], "slab": "The slab was cut from the bulk crystal, with 4 Al–O₃–Al layers, of which the lowest is held. Its back is bare and relaxed. Here its cell has 56 Al, 84 O and 2 H in all, on 1.37 nm², which makes 0.73 of the added species per nm².", "definition": "A binding energy is the energy that takes one electron out of that atom's core shell, with the other electrons relaxed and the nuclei held, as in the main line of an X-ray photoelectron spectrum (XPS). It counts from the clean face's vacuum level, with the substrate's own lines held where they are on the clean face, as spectra are aligned in practice. A measured spectrum counts from the sample's Fermi level, and so lies several eV lower, so it's the distances between the lines here, the substrate's included, that compare with one. A shift is this line less the other, so that a positive one is a higher binding energy. Its initial-state part is the change in the depth of the shell's Kohn–Sham level without a hole, and its final-state part is the rest, which is negative where the hole is better screened. Satellites, multiplets and vibrations are left out.", "method": "Plane-wave PAW DFT in VASP 6.6.1, in r²SCAN, HSE06 and PBEsol, all on that one structure, with a cutoff of 450 eV, real-space projectors, Gaussian smearing of 0.05 eV, the Γ point, and the Coulomb kernel cut off across the vacuum. The PAW files are Al_GW, O and H. Each energy is the difference of two self-consistent total energies, with and without the hole (ΔSCF). The hole is spherical and has no spin, and the rest of the core is frozen. The runs have no spin. The electron leaves the slab. Our own classical correction turns the thin slab, with a hole in every cell, into a thick solid with one hole. It treats the hole as a charge in a layered dielectric (after Komsa and Pasquarello, Phys. Rev. Lett. 110, 095505, 2013), whose permittivity is the slab's own answer to a field in r²SCAN. With a hole the bands' fillings are held, with few or no empty bands, so VASP's warnings of too few bands and of their order are expected. The energy is minimised until a step gains under 3 meV, or for at most 16 steps (twice, if those still gain over 30), in PBEsol from the ground state's orbitals, and then in each other functional from the last one's. That aims at the state which grows out of the ground state, though where the hole pulls an empty level down, electrons can drift into it. Charges are Bader's, from critic2, and count the hole's own. They're only a rough guide to a shift, since a hole makes its atom's basin swell, and the border between two atoms of one element moves easily. So a species' gain of Bader electrons overstates what the hole draws from the slab, most of all where its atom is bonded to the surface. A bond here is a distance within about 0.4 Å of the sum of two covalent radii.", "scale": "The calculation gives only differences, so each functional is made to match one measured line of each element, which no shift depends on: O 1s at 539.9 eV in H2O gas (as given by Ozaki et al., 2016); Al 2p3/2 at 72.7 eV from the Fermi level in aluminium (as given by Preobrajenski et al., 2021), with HSE06 made to match r²SCAN on AlCl3 gas instead. ", "known_errors": "Our lab check was on OH, water and small molecules on oxides, half of them on TiO₂. r²SCAN missed 14 measured shifts between two lines of one element in one sample by 0.30 eV on average, or 11% of their mean size (HSE06 by 0.31 eV and PBEsol by 0.29 eV), and by 1.1 at most, and had the right sign in 14 of the 14 of 0.2 eV or more. It missed 4 distances between lines of unlike elements by 0.34 eV on average, or 0.16% (HSE06 by 0.26 eV and PBEsol by 0.53 eV), and by 0.5 at most. That met our own marks. The scale of Al is set in a metallic crystal, and carries over to other materials less well. On such scales r²SCAN's binding energies of gases were off from measurements by -0.1 to +0.1 eV for Sn, -1.2 to -0.3 eV for Ti, -1.1 to -0.3 eV for Cr, +0.3 to +0.4 eV for Fe and +0.2 to +0.9 eV for Co (at most 0.3%), and no other element was tested. A distance between such a line and another element's has that error too, and shifts between like compounds should be surer. On the molecules by which we chose the PAW files, r²SCAN's shifts differed on average from those of all-electron PySCF, whose whole core relaxes, by 0.03 eV for O (2%; 8 molecules; 0.05 eV in the final-state part alone) and 0.15 eV for Al (6%; 6 molecules; 0.09 eV in the final-state part alone). In tests on a few insulators and semiconductors, a line moved by 0.03 eV on average and 0.16 at most with the holes twice as far apart, at the same coverage (21 holes, in PBEsol); by 0.03 eV on average and 0.10 at most with a thicker slab (9 holes, in PBEsol); by 0.01 eV on average and 0.08 at most with a finer k-mesh (15 holes, in PBEsol); by 0.03 eV on average and 0.13 at most with a cutoff of 600 eV and exact projectors (9 holes, in r²SCAN). Between our thin slabs of one compound, the distance of the substrate's own lines from each other varies by up to about 0.4 eV (0.7 in SrTiO₃). No shift of a surface species from a free molecule was checked against measurements, and such a one also has the error of the face's vacuum level. The lines are for this coverage, and include the field of the species in the other cells. In three PBEsol tests outside metals, a quarter of the coverage moved a line by 0.14 to 0.37 eV, or 14 to 27% of the species' change to the vacuum level. A line also depends on its structure: bonds 0.02 Å shorter moved one molecule's Hf 4f by 0.22 eV.", "substrate": {"about": "Its own lines are of a hole on one atom near the clean slab's middle, which is only 3 Å under its outermost atoms, moved by their initial-state shifts to the mean of that element's atoms there.", "binding_energy_eV": {"Al 2p3/2": {"r²SCAN": 78.69, "HSE06": 78.57, "PBEsol": 78.47}, "O 1s": {"r²SCAN": 535.34, "HSE06": 535.24, "PBEsol": 535.46}}, "electronic_permittivity_in_the_slab's_middle_in_r²SCAN": 3.2, "change_of_the_vacuum_level_from_the_clean_face's_in_r²SCAN_eV": 0.47}, "lines": [{"line": "O 1s", "atom": "O1", "which_is": "surface O bonded to H and 3 Al", "atoms_like_it_with_itself": 1, "bond_lengths_ang": {"H": [0.97], "Al": [1.89, 1.9, 2.07]}, "height_over_the_clean_face's_outermost_heavy_atom_ang": -0.1, "binding_energy_eV": {"r²SCAN": 537.83, "HSE06": 537.74, "PBEsol": 537.83}, "shifts": [{"from": "the substrate's own line", "eV": {"r²SCAN": 2.5, "HSE06": 2.51, "PBEsol": 2.37}, "initial-state_part_in_r²SCAN_eV": 1.69, "final-state_part_in_r²SCAN_eV": 0.81}], "in_r²SCAN": {"bader_charge_without_and_with_the_hole_e": [-1.54, -0.94], "correction_for_the_hole's_images_already_included_eV": 2.16}}, {"line": "Al 2p3/2", "atom": "Al2", "which_is": "surface Al bonded to H and 3 O", "atoms_like_it_with_itself": 1, "bond_lengths_ang": {"H": [1.58], "O": [1.74, 1.74, 1.9]}, "height_over_the_clean_face's_outermost_heavy_atom_ang": 0.6, "binding_energy_eV": {"r²SCAN": 78.07, "HSE06": 77.99, "PBEsol": 78.0}, "shifts": [{"from": "the substrate's own line", "eV": {"r²SCAN": -0.62, "HSE06": -0.58, "PBEsol": -0.48}, "initial-state_part_in_r²SCAN_eV": -1.05, "final-state_part_in_r²SCAN_eV": 0.43}], "in_r²SCAN": {"bader_charge_without_and_with_the_hole_e": [2.41, 2.74], "correction_for_the_hole's_images_already_included_eV": 2.24}}], "agreement_of_the_functionals": {"shifts_whose_sign_they_agree_on": 2, "shifts_whose_sign_they_disagree_on": 0, "their_mean_span": "0.14 eV, or 9% of the shifts' mean size"}, "clean_face's_top_atoms'_binding_energies_in_r²SCAN_eV": ["Al bonded to 3 O, 0.0 Å deep: 79.04", "O bonded to 3 Al, 0.1 Å deep: 535.48", "Al bonded to 6 O, 1.0 Å deep: 78.19", "Al bonded to 6 O, 1.3 Å deep: 78.65"], "structure": {"about": "In Å, with z along the outward normal. The atoms with lines are numbered, and the rest of the species and the slab's nearest atoms follow.", "cell_ang": [[12.576, 0.0, 0.0], [-6.288, 10.891, 0.0], [0.0, 0.0, 19.0]], "atoms": ["O1 0.00 0.00 0.00", "Al2 0.29 -1.76 0.66", "H 0.15 0.61 0.74", "H 0.29 -1.58 2.23", "O 1.78 -2.17 -0.13", "O -0.99 -2.64 -0.12", "Al -1.56 0.45 -0.97", "Al 1.23 1.01 -1.33", "O 2.54 0.46 -0.10", "O 0.92 2.44 -0.13", "O -0.40 1.46 -2.21", "O -1.23 -0.94 -2.22", "O -2.65 -0.63 -0.07", "O -1.90 1.98 -0.10", "O 1.57 -0.57 -2.26", "O 0.89 -4.60 -0.08", "Al -0.62 -4.16 -0.95", "Al 2.92 -1.09 -0.94", "Al 2.04 -3.64 -1.23", "Al -0.64 3.11 -0.35", "O 0.49 -3.25 -2.27", "Al -2.39 -2.12 -1.20", "Al 0.27 -1.61 -3.09"]}, "run_times": ["the ground state of a slab in VASP, in PBEsol and then r²SCAN and then HSE06, with its answer to a field (142 atoms): 1,782 s on 16 vCPUs (AMD EPYC).", "a core hole of a slab in VASP, in PBEsol and then r²SCAN and then HSE06, 2 runs (142 atoms): 685 to 784 s each on 16 vCPUs (AMD EPYC, Intel Xeon)."]}